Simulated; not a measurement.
{"material": "La(111) on W-ended WC(0001) (tungsten carbide structure)", "family": "metal films on ceramics with which they would react", "design": {"metal": "La(111)", "substrate": "WC(0001):W"}, "interface": "La(111) on W-ended WC(0001) (tungsten carbide structure)", "metal_structure": "fcc", "model": "A clean film on a clean face, at 0 K. It is strained to a common cell with at least six of its atoms to a layer, and never to a smaller one or a multiple of that, even where the two lattices match, so it usually meets the face at many different sites. The work of adhesion is the work to part them, or twice the metal's surface energy if that is less. The contact angle follows from it by the Young–Dupré equation.", "method": "r²SCAN+rVV10 with PAW at 450 eV, in the DFT code. The learned potential PET-MAD searched for the face's reconstruction and the film's placing, and DFT relaxed the lowest that it found, with the ceramic's lower half held and the film's outer layers rigid. There is no dipole correction. Each material's crystal and surface energy, and an insulator's band edges, were calculated once beforehand, and aren't among this design's timed runs.", "check_against_measurements": {"summary": "This method failed its check. On 45 pairs that would react, changes in the work of adhesion were 1.3 J/m² from those of liquid drops, mostly read at second hand, where 0.45 was allowed and predicting none gives 0.94. Under half of the large changes had the right sign. The drops' works were divided by 0.78, for temperature. A real drop lies on the products of its reaction, while this film lies on the unreacted crystal. The angle was not scored, and the height and any barrier are unchecked.", "properties": {}}, "known_limit": "The work to part is the strained film's, while the metal's surface energy is the unstrained one. The contact angle, the cap on the work of adhesion and any interface energy therefore mix the two, and may be biased where the strain changes the film's area by over 5%, as it does in this cell. The size of that bias wasn't calculated.", "work_of_adhesion_J_per_m2": 1.7, "work_to_part_J_per_m2": 2.78, "work_to_part_before_sides_relax_J_per_m2": 3.07, "work_to_part_by_PET_MAD_J_per_m2": 2.99, "given_back_as_sides_relax_J_per_m2": {"film": 0.26, "ceramic": 0.03}, "contact_angle_degrees": 0, "metal_surface_energy_J_per_m2": 0.85, "ceramic_surface_energy_mean_of_both_faces_J_per_m2": 5.39, "first_layer_above_highest_ceramic_atom_angstrom": 2.73, "first_layer_to_nearest_ceramic_atom": {"La–W": {"least_angstrom": 2.9, "mean_angstrom": 2.97, "film_atoms": 7, "film_atoms_near_the_least": 7, "near_means_within_angstrom": 0.35}, "La–C": {"least_angstrom": 4.16, "mean_angstrom": 4.3, "film_atoms": 7, "film_atoms_near_the_least": 6, "near_means_within_angstrom": 0.35}}, "in_the_top_angstrom_of_a_cell_of_the_bare_face": "1 W", "area_angstrom2": 87.8, "film_principal_strains": [0.029, 0.029], "angle_as_laid_between_film_shortest_in_plane_bond_and_face_shortest_repeat_degrees": 10.9, "k_mesh": [3, 3, 1], "structure_relaxed_by_PET_MAD": {"cell_angstrom": [[-8.72, 5.035, 0.0], [-8.72, -5.035, 0.0], [0.0, 0.0, 29.289]], "elements": ["W", "W", "W", "W", "W", "W", "W", "W", "W", "W", "W", "W", "C", "C", "C", "C", "C", "C", "C", "C", "C", "C", "C", "C", "W", "W", "W", "W", "W", "W", "W", "W", "W", "W", "W", "W", "C", "C", "C", "C", "C", "C", "C", "C", "C", "C", "C", "C", "W", "W", "W", "W", "W", "W", "W", "W", "W", "W", "W", "W", "C", "C", "C", "C", "C", "C", "C", "C", "C", "C", "C", "C", "La", "La", "La", "La", "La", "La", "La", "La", "La", "La", "La", "La", "La", "La", "La", "La", "La", "La", "La", "La", "La", "La", "La", "La", "La", "La", "La", "La"], "positions_angstrom": [[-14.546, -0.013, 12.343], [-11.654, -0.062, 12.287], [-10.148, 2.506, 12.332], [-10.174, -2.518, 12.19], [-8.761, 0.006, 12.295], [-7.267, 2.518, 12.325], [-7.295, -2.461, 12.29], [-5.814, 0.02, 12.329], [-13.062, -2.566, 12.295], [-4.355, -2.515, 12.318], [-2.843, -0.001, 12.287], [-8.691, -4.992, 12.297], [-14.536, -1.677, 10.923], [-11.651, -1.68, 10.872], [-10.192, 0.85, 10.91], [-10.164, -4.216, 10.875], [-8.71, -1.658, 10.875], [-7.265, 0.842, 10.922], [-7.246, -4.184, 10.91], [-5.8, -1.676, 10.918], [-4.359, 0.816, 10.907], [-13.088, 0.847, 10.92], [-2.908, -1.692, 10.92], [-8.718, 3.356, 10.924], [-14.532, 0.001, 9.482], [-11.633, 0.006, 9.47], [-10.175, 2.519, 9.48], [-10.174, -2.517, 9.449], [-8.72, 0.009, 9.472], [-7.267, 2.518, 9.478], [-7.259, -2.515, 9.472], [-5.814, -0.002, 9.479], [-4.368, 2.514, 9.47], [-4.36, -2.518, 9.478], [-2.908, -0.009, 9.471], [0.007, -0.003, 9.472], [-5.813, 3.356, 8.089], [-11.627, -1.678, 8.089], [-10.173, 0.839, 8.089], [-1.453, 0.839, 8.089], [-8.72, -1.678, 8.089], [-7.267, 0.839, 8.089], [-7.267, -4.196, 8.089], [-5.813, -1.678, 8.089], [-4.36, 0.839, 8.089], [-13.08, 0.839, 8.089], [-2.907, -1.678, 8.089], [-8.72, 3.356, 8.089], [-14.537, 0.001, 6.59], [-11.63, 0.001, 6.59], [-10.177, 2.518, 6.59], [-10.177, -2.516, 6.59], [-8.723, 0.001, 6.59], [-7.27, 2.518, 6.59], [-7.27, -2.516, 6.59], [-5.817, 0.001, 6.59], [-4.363, 2.518, 6.59], [-4.363, -2.516, 6.59], [-2.91, 0.001, 6.59], [-0.003, 0.001, 6.59], [-5.82, 3.357, 5.5], [-11.633, -1.677, 5.5], [-10.18, 0.84, 5.5], [-1.46, 0.84, 5.5], [-8.727, -1.677, 5.5], [-7.273, 0.84, 5.5], [-7.273, -4.195, 5.5], [-5.82, -1.677, 5.5], [-4.367, 0.84, 5.5], [-13.087, 0.84, 5.5], [-2.913, -1.677, 5.5], [-8.727, 3.357, 5.5], [-13.956, -1.837, 15.068], [-10.162, -2.521, 14.884], [-15.088, 1.832, 15.015], [-11.517, 1.105, 14.997], [-16.398, -4.601, 15.078], [-21.412, -0.418, 15.04], [-17.549, -1.093, 15.071], [-14.729, -0.085, 18.022], [-11.005, -0.772, 17.762], [-7.281, -1.514, 17.738], [-12.249, 2.82, 17.991], [-17.232, -2.98, 17.996], [-13.48, -3.666, 17.721], [-18.454, 0.628, 17.782], [-16.658, -0.602, 20.769], [-12.92, -1.321, 20.769], [-9.183, -2.04, 20.769], [-5.446, -2.76, 20.769], [-19.149, -3.479, 20.769], [-15.412, -4.198, 20.769], [-11.675, -4.917, 20.769], [-13.336, -3.479, 23.789], [-9.598, -4.198, 23.789], [-14.581, 0.117, 23.789], [-10.844, -0.602, 23.789], [-15.827, -6.356, 23.789], [-20.81, -2.04, 23.789], [-17.073, -2.76, 23.789]]}, "structure_relaxed_by_DFT": {"cell_angstrom": [[-8.72, 5.035, 0.0], [-8.72, -5.035, 0.0], [0.0, 0.0, 29.289]], "elements": ["W", "W", "W", "W", "W", "W", "W", "W", "W", "W", "W", "W", "C", "C", "C", "C", "C", "C", "C", "C", "C", "C", "C", "C", "W", "W", "W", "W", "W", "W", "W", "W", "W", "W", "W", "W", "C", "C", "C", "C", "C", "C", "C", "C", "C", "C", "C", "C", "W", "W", "W", "W", "W", "W", "W", "W", "W", "W", "W", "W", "C", "C", "C", "C", "C", "C", "C", "C", "C", "C", "C", "C", "La", "La", "La", "La", "La", "La", "La", "La", "La", "La", "La", "La", "La", "La", "La", "La", "La", "La", "La", "La", "La", "La", "La", "La", "La", "La", "La", "La"], "positions_angstrom": [[-14.548, -0.006, 12.31], [-11.636, -0.045, 12.26], [-10.154, 2.505, 12.312], [-10.178, -2.514, 12.224], [-8.755, 0.003, 12.264], [-7.273, 2.522, 12.304], [-7.292, -2.494, 12.264], [-5.82, 0.018, 12.316], [-13.063, -2.546, 12.262], [-4.362, -2.516, 12.303], [-2.873, 0.006, 12.266], [-8.71, -4.995, 12.263], [-14.538, -1.674, 10.929], [-11.637, -1.685, 10.888], [-10.187, 0.852, 10.914], [-10.17, -4.2, 10.893], [-8.723, -1.668, 10.893], [-7.265, 0.842, 10.929], [-7.248, -4.19, 10.914], [-5.807, -1.673, 10.934], [-4.368, 0.822, 10.918], [-13.086, 0.843, 10.936], [-2.908, -1.684, 10.936], [-8.723, 3.358, 10.929], [-14.533, 0.0, 9.471], [-11.631, 0.006, 9.461], [-10.175, 2.519, 9.471], [-10.175, -2.517, 9.449], [-8.718, 0.005, 9.462], [-7.268, 2.518, 9.47], [-7.262, -2.517, 9.462], [-5.816, -0.001, 9.472], [-4.368, 2.517, 9.462], [-4.361, -2.517, 9.472], [-2.912, -0.006, 9.464], [0.001, -0.006, 9.462], [-5.813, 3.356, 8.089], [-11.627, -1.678, 8.089], [-10.173, 0.839, 8.089], [-1.453, 0.839, 8.089], [-8.72, -1.678, 8.089], [-7.267, 0.839, 8.089], [-7.267, -4.196, 8.089], [-5.813, -1.678, 8.089], [-4.36, 0.839, 8.089], [-13.08, 0.839, 8.089], [-2.907, -1.678, 8.089], [-8.72, 3.356, 8.089], [-14.537, 0.001, 6.59], [-11.63, 0.001, 6.59], [-10.177, 2.518, 6.59], [-10.177, -2.516, 6.59], [-8.723, 0.001, 6.59], [-7.27, 2.518, 6.59], [-7.27, -2.516, 6.59], [-5.817, 0.001, 6.59], [-4.363, 2.518, 6.59], [-4.363, -2.516, 6.59], [-2.91, 0.001, 6.59], [-0.003, 0.001, 6.59], [-5.82, 3.357, 5.5], [-11.633, -1.677, 5.5], [-10.18, 0.84, 5.5], [-1.46, 0.84, 5.5], [-8.727, -1.677, 5.5], [-7.273, 0.84, 5.5], [-7.273, -4.195, 5.5], [-5.82, -1.677, 5.5], [-4.367, 0.84, 5.5], [-13.087, 0.84, 5.5], [-2.913, -1.677, 5.5], [-8.727, 3.357, 5.5], [-14.013, -2.01, 15.049], [-10.15, -2.508, 15.128], [-15.104, 2.015, 15.015], [-11.627, 1.056, 15.005], [-16.549, -4.546, 15.066], [-21.33, -0.505, 15.051], [-17.564, -1.075, 15.04], [-14.729, 0.004, 18.093], [-10.97, -0.729, 17.903], [-7.202, -1.445, 17.88], [-12.2, 2.786, 18.056], [-17.162, -2.906, 18.051], [-13.444, -3.649, 17.865], [-18.458, 0.665, 18.042], [-16.602, -0.619, 21.021], [-12.865, -1.338, 21.021], [-9.128, -2.057, 21.021], [-5.39, -2.776, 21.021], [-19.094, -3.496, 21.021], [-15.356, -4.215, 21.021], [-11.619, -4.934, 21.021], [-13.28, -3.496, 24.041], [-9.543, -4.215, 24.041], [-14.526, 0.1, 24.041], [-10.789, -0.619, 24.041], [-15.772, -6.372, 24.041], [-20.754, -2.057, 24.041], [-17.017, -2.776, 24.041]]}, "work_of_adhesion_is_capped": "The calculated work to part is larger than the metal's own work of cohesion, so the work of adhesion is the latter. The work to part is the interface's, and a margin of under about 0.1 J/m² doesn't settle which would break first.", "notes_on_the_results": {"warnings": ["By PET-MAD's energies of known phases, these two would react, by 0.09 eV an atom. This is their contact before any new phase has grown."]}, "run_times": ["search of a film's placings with PET-MAD (100 atoms): 107 s on 16 vCPUs (AMD EPYC).", "r²SCAN+rVV10 relaxation of a slab, 5 runs (28 to 100 atoms): 33 to 978 s each on 16 vCPUs (AMD EPYC, Intel Xeon)."]}